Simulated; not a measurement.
{"formula": "La3Pd7Ga4", "space_group": "C2/m", "property": "Bader charges", "method": {"name": "r²SCAN, with Bader's analysis of the density", "program": "our DFT code", "known_error": "In our tests on over 100 crystals, our DFT code's and VASP's mean charges of an element differed by 0.01 e in the median, and by about 0.3 e at most, in perchlorates, where our DFT code's match a calculation with all the electrons."}, "notes": ["Sites are numbered by element in the order of the structure's list, and are given only where an element's atoms differ by 0.05 e or more.", "A Bader charge is not an oxidation state: in a salt it's usually smaller, and in an alloy it also counts how the atoms share the space.", "Our own script averages the atoms' charges, and gives any maximum of the density on a bond between two like atoms of a non-metal or metalloid to those atoms.", "Electrons between the atoms, as in an electride, count as an atom's unless the density has a maximum there."], "values": {"mean_charges_e": {"La": 1.55, "Pd": -0.74, "Ga": 0.13}, "charges_of_unlike_sites_e": {"Pd1": -0.6, "Pd2": -0.77, "Pd3": -0.84, "Pd4": -0.68}, "mean_basin_volumes_Å3": {"La": 20.8, "Pd": 20.4, "Ga": 16.0}}, "structure": {"cell": {"a": 16.143, "b": 4.319, "c": 9.423, "beta": 124.89}, "sites": [["La", "2a", 0, 0, 0], ["La", "4i", 0.3281, 0, 0.3178], ["Pd", "2c", 0, 0, 0.5], ["Pd", "4i", 0.1279, 0, 0.8637], ["Pd", "4i", 0.3045, 0, 0.6694], ["Pd", "4i", 0.492, 0, 0.7213], ["Ga", "4i", 0.1228, 0, 0.3959], ["Ga", "4i", 0.3246, 0, 0.966]], "relaxed_in": "r²SCAN", "starting_structure": "a calculated one from the Alexandria database"}, "ground_state": {"method": "r²SCAN", "program": "our DFT code", "energy_above_hull_meV_per_atom": 19, "magnetic_order": "none"}, "run_times": {"this_property": ["Our DFT code, r²SCAN single point with Bader charges (14 atoms, 324 k-points): 26 s on 16 vCPUs (AMD EPYC)."]}}